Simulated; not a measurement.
{"material": "amorphous SiO₂/largely crystalline HfO₂ with an oxide layer of 75% Li and 25% Sc", "family": "dipole layers between amorphous silica and largely crystalline hafnia", "design": {"dopant": "Li", "codopant": "Sc", "share": 25}, "added_cations_1e14_per_cm2": {"Li": 5.44, "Sc": 1.81}, "method": "Learned potentials made this structure. NEP89 quenched the two films, and PET-MAD relaxed them, and then, with every mass set to 25 u, melted the middle of the stack at 5000 K, held it at 3200 K for 4.5 ps, cooled it to 1400 K in 9 ps and then to 100 K, and relaxed it. r²SCAN at 500 eV (PAW, Γ point, dipole correction) then relaxed it for up to 12 steps, towards 0.12 eV/Å. Atoms tagged 0 stayed where the potentials put them, and those tagged 2 moved as one body. The undoped stacks' and crystalline oxides' values were calculated beforehand in the DFT code, with the same PAW files. A threshold shift is the vacuum step of a blank, which is the same stack with a layer of HfO₂, less this stack's.", "check_against_measurements": "This method missed its check: for six elements, differences between mean shifts were 0.32 V off, where 0.25 was allowed and predicting no change gives 0.44. That supports a large change's direction, and not its size. The other quantities are unchecked. No measured shift was compared for Li. Measured with Sc alone, in other stacks: −0.05 V for a whole film of its oxide, with fixed charge taken out (Adachi et al., ECS Transactions 11(4), 157, 2007).", "limits": "There is no silicon channel, gate metal or fixed charge, and the layer was put at the interface by hand. The potentials have no explicit long-range electrostatics. PET-MAD's energies favour large dipoles more than r²SCAN's do, so it probably exaggerates differences between layers. The slab's free faces can set its gap. The melt's height is fixed by an assumed volume for each oxide, which the added thickness mostly repeats.", "note": "This is one small glass. Its step scatters from glass to glass by 0.6 to 1.2 V, depending on the layer, so only the mean of many is a prediction. A state's shares are as the DFT code divides it among the atoms, and another division would give other shares.", "zero_of_the_shifts": "The blank only adds HfO₂ to HfO₂, which should shift nothing, yet its vacuum step lies 0.26 ± 0.05 V from that of the stack with no layer, for an unknown cause. So the zero of these shifts is unsure by about that much, and those from the blank were mostly more negative than the measured ones.", "threshold_shift_of_all_cells_V": {"mean": -0.676, "standard_error": 0.066, "cells": 127, "mean_from_the_stack_with_no_layer": -0.414}, "r2SCAN": {"vacuum_step_hafnia_less_silica_eV": -2.217, "slab_gap_eV": 3.544, "highest_filled_state_shares": {"O": 0.93, "Si": 0.04, "Hf": 0.0, "Li": 0.02, "Sc": 0.0}, "lowest_empty_state_shares": {"O": 0.4, "Si": 0.0, "Hf": 0.6, "Li": 0.0, "Sc": 0.0}, "threshold_shift_V": 1.21, "largest_force_left_eV_per_angstrom": 0.174, "dopants": {"Li": {"effective_coordination_number": 3.19, "oxygen_bond_angstrom": 1.946, "share_of_its_oxygens_on_Si": 0.62, "share_of_its_oxygens_on_Hf": 0.5}, "Sc": {"effective_coordination_number": 5.24, "oxygen_bond_angstrom": 2.112, "share_of_its_oxygens_on_Si": 0.6, "share_of_its_oxygens_on_Hf": 0.5}}, "Si_O_Si_bridges": 41, "oxygens_on_one_Si": 14, "O_O_bonds": 0}, "structure_from_the_learned_potentials": {"cell_angstrom": [10.5, 10.5, 28.0], "elements": "O Si O Si O O O O O O Si O Si O O O O Si O Si O O O Si O O Si O O O O Si Si Si O O Si O Si O O O O O O O Si Si Si O Si O Si Si O Si O O O O Si O Si Si O O O O O O Si O O Hf O O Hf Hf Hf Hf O Hf O O Hf O Hf Hf Hf Hf O Hf O O O Hf O O Hf Hf O O O O O O O O O O O Hf Hf O O O O O Hf O Hf Hf O Hf Hf O O O Hf O O O O O O O Hf O O O O O O O Li Sc Li O Li O Li Li O O O Li Sc O", "tags": "01110011101001001010010001100110000011100011000111010000011110111111101121121222211212222111122112211222212212121121222121121112222112111112121111111111111111", "positions_angstrom": [[3.092, 1.121, 7.727], [1.977, 9.886, 15.276], [5.534, 5.751, 9.79], [6.391, 10.378, 10.572], [2.183, 6.984, 5.936], [3.866, 6.94, 7.977], [1.735, 2.366, 9.573], [10.342, 7.135, 10.618], [0.886, 3.288, 12.014], [9.058, 6.115, 8.645], [3.335, 10.254, 10.868], [5.565, 9.463, 7.569], [1.804, 0.98, 8.693], [0.457, 4.666, 9.764], [3.583, 2.873, 5.913], [0.832, 9.074, 6.575], [9.434, 0.702, 13.534], [8.568, 6.41, 7.135], [2.14, 10.321, 9.742], [7.041, 9.083, 8.13], [3.903, 4.361, 8.21], [9.445, 8.692, 12.492], [1.005, 6.893, 8.248], [4.42, 4.039, 6.696], [9.868, 6.897, 6.245], [5.196, 7.217, 11.845], [7.28, 9.821, 15.454], [9.535, 0.22, 5.566], [8.294, 2.97, 8.196], [9.786, 2.21, 10.175], [4.811, 0.084, 10.198], [8.001, 0.454, 6.099], [0.483, 0.132, 6.301], [3.167, 1.306, 6.122], [6.786, 10.088, 5.361], [8.024, 4.979, 6.512], [3.554, 7.174, 11.576], [7.746, 6.926, 11.281], [7.273, 3.608, 12.345], [7.524, 7.674, 7.377], [7.779, 2.079, 5.921], [0.487, 0.898, 7.748], [6.973, 9.093, 9.723], [9.729, 6.076, 12.919], [7.997, 10.326, 7.628], [5.934, 3.531, 6.903], [3.774, 6.914, 6.332], [8.243, 2.463, 9.758], [0.598, 3.161, 10.409], [3.18, 0.706, 12.133], [7.532, 3.424, 6.844], [6.404, 2.339, 12.675], [3.947, 5.738, 9.083], [5.308, 9.598, 5.972], [4.627, 8.132, 5.621], [0.841, 7.464, 6.724], [4.285, 0.281, 5.554], [7.784, 3.646, 10.769], [7.301, 1.164, 10.063], [3.061, 8.702, 15.106], [9.71, 9.628, 13.792], [4.343, 5.45, 5.868], [0.017, 6.17, 9.341], [6.294, 6.158, 11.206], [6.411, 5.0, 12.346], [2.895, 6.659, 12.92], [3.077, 6.131, 10.382], [3.201, 8.683, 11.258], [8.606, 9.132, 14.894], [1.712, 0.873, 5.49], [9.284, 7.184, 11.855], [7.04, 0.892, 15.126], [3.55, 3.061, 20.632], [3.139, 6.676, 14.859], [4.543, 0.994, 17.758], [8.75, 8.307, 22.587], [8.827, 6.636, 18.429], [10.047, 3.056, 22.215], [2.136, 8.308, 21.114], [4.799, 3.056, 22.216], [6.27, 10.056, 20.824], [3.225, 10.039, 18.462], [6.104, 8.724, 15.293], [8.799, 6.556, 20.629], [8.933, 10.193, 18.421], [8.75, 1.309, 22.586], [10.047, 6.556, 22.214], [10.048, 10.055, 22.215], [7.384, 1.306, 21.111], [1.17, 4.727, 16.648], [2.24, 8.277, 19.036], [3.617, 2.967, 18.517], [2.137, 0.982, 15.032], [8.799, 10.055, 20.629], [3.501, 8.309, 22.59], [6.267, 1.733, 16.96], [4.514, 8.57, 18.01], [3.5, 4.813, 22.591], [2.134, 4.81, 21.115], [3.48, 6.672, 18.539], [5.362, 3.002, 15.716], [0.691, 4.807, 22.637], [3.5, 1.31, 22.589], [8.75, 4.808, 22.587], [1.022, 6.558, 20.826], [4.87, 5.842, 15.367], [8.8, 3.057, 20.628], [5.944, 8.306, 22.635], [0.187, 3.38, 17.908], [6.272, 3.056, 20.826], [10.204, 1.144, 18.822], [4.798, 10.056, 22.216], [0.855, 1.601, 17.068], [7.243, 9.927, 17.118], [5.943, 1.306, 22.637], [5.48, 3.49, 18.133], [1.021, 3.057, 20.827], [1.022, 10.058, 20.827], [7.385, 4.806, 21.111], [7.512, 1.408, 18.845], [2.134, 1.308, 21.115], [6.069, 4.763, 16.578], [7.53, 6.394, 16.82], [7.384, 8.307, 21.112], [6.238, 7.936, 17.244], [2.638, 4.79, 18.92], [5.281, 6.142, 17.941], [3.55, 10.058, 20.631], [4.798, 6.556, 22.215], [6.27, 6.556, 20.824], [3.55, 6.559, 20.631], [1.759, 10.029, 16.98], [10.4, 5.996, 17.468], [0.692, 8.307, 22.639], [0.114, 3.234, 15.352], [2.311, 1.366, 18.946], [8.855, 2.996, 18.535], [8.008, 4.787, 19.002], [2.526, 3.084, 16.824], [0.692, 1.306, 22.639], [6.478, 10.103, 12.144], [5.943, 4.805, 22.637], [7.374, 8.164, 18.947], [9.828, 8.477, 18.219], [3.543, 2.364, 15.339], [0.077, 4.433, 13.464], [6.036, 8.553, 13.033], [1.574, 5.308, 14.759], [0.927, 7.856, 17.56], [2.44, 6.476, 16.849], [1.749, 1.521, 12.913], [7.573, 0.908, 12.79], [0.655, 9.344, 14.487], [8.574, 3.572, 13.415], [7.8, 3.191, 16.722], [4.997, 1.21, 12.499], [8.924, 2.154, 14.932], [9.576, 0.874, 16.481]]}, "structure_after_r2SCAN": {"cell_angstrom": [10.5, 10.5, 28.0], "elements": "O Si O Si O O O O O O Si O Si O O O O Si O Si O O O Si O O Si O O O O Si Si Si O O Si O Si O O O O O O O Si Si Si O Si O Si Si O Si O O O O Si O Si Si O O O O O O Si O O Hf O O Hf Hf Hf Hf O Hf O O Hf O Hf Hf Hf Hf O Hf O O O Hf O O Hf Hf O O O O O O O O O O O Hf Hf O O O O O Hf O Hf Hf O Hf Hf O O O Hf O O O O O O O Hf O O O O O O O Li Sc Li O Li O Li Li O O O Li Sc O", "tags": "01110011101001001010010001100110000011100011000111010000011110111111101121121222211212222111122112211222212212121121222121121112222112111112121111111111111111", "positions_angstrom": [[3.092, 1.121, 7.727], [1.222, 9.89, 15.076], [5.497, 5.751, 9.735], [6.229, 10.313, 10.498], [2.183, 6.984, 5.936], [3.866, 6.94, 7.977], [1.654, 2.364, 9.568], [10.248, 7.17, 10.61], [0.775, 3.229, 12.008], [9.058, 6.115, 8.645], [3.274, 10.21, 10.852], [5.565, 9.463, 7.569], [1.804, 0.98, 8.693], [0.41, 4.683, 9.795], [3.583, 2.873, 5.913], [0.832, 9.074, 6.575], [8.835, 0.718, 13.426], [8.568, 6.41, 7.135], [2.059, 10.312, 9.75], [7.041, 9.083, 8.13], [3.903, 4.361, 8.21], [9.033, 8.702, 12.358], [1.005, 6.893, 8.248], [4.42, 4.039, 6.696], [9.868, 6.897, 6.245], [5.045, 7.196, 11.797], [6.373, 9.772, 15.207], [9.535, 0.22, 5.566], [8.294, 2.97, 8.196], [9.664, 2.247, 10.222], [4.689, -0.08, 10.03], [8.001, 0.454, 6.099], [0.483, 0.132, 6.301], [3.167, 1.306, 6.122], [6.786, 10.088, 5.361], [8.024, 4.979, 6.512], [3.398, 7.136, 11.571], [7.632, 6.756, 11.251], [7.065, 3.65, 12.276], [7.524, 7.674, 7.377], [7.779, 2.079, 5.921], [0.487, 0.898, 7.748], [6.954, 9.06, 9.724], [9.672, 6.134, 12.91], [7.997, 10.326, 7.628], [5.934, 3.531, 6.903], [3.774, 6.914, 6.332], [8.142, 2.445, 9.732], [0.521, 3.164, 10.402], [3.23, 0.717, 12.072], [7.532, 3.424, 6.844], [6.452, 2.313, 12.886], [3.947, 5.738, 9.083], [5.308, 9.598, 5.972], [4.627, 8.132, 5.621], [0.841, 7.464, 6.724], [4.285, 0.281, 5.554], [7.523, 3.591, 10.706], [7.209, 1.129, 10.101], [2.224, 8.631, 14.973], [8.995, 9.634, 13.678], [4.343, 5.45, 5.868], [0.003, 6.194, 9.349], [6.141, 6.132, 11.182], [6.073, 4.923, 12.274], [2.688, 6.549, 12.865], [3.014, 6.109, 10.342], [3.047, 8.664, 11.322], [7.697, 9.161, 14.545], [1.712, 0.873, 5.49], [9.139, 7.161, 11.812], [5.993, 0.829, 14.976], [2.482, 2.962, 20.441], [2.43, 6.644, 14.794], [3.597, 0.915, 17.62], [7.683, 8.209, 22.396], [7.859, 6.592, 18.263], [8.98, 2.958, 22.024], [1.068, 8.21, 20.923], [3.732, 2.958, 22.025], [5.203, 9.958, 20.634], [2.274, 9.954, 18.273], [5.232, 8.658, 14.942], [7.732, 6.457, 20.438], [7.889, 10.066, 18.242], [7.682, 1.211, 22.396], [8.979, 6.457, 22.024], [8.981, 9.957, 22.025], [6.317, 1.208, 20.92], [0.332, 4.649, 16.647], [1.26, 8.217, 18.849], [2.649, 2.817, 18.36], [1.56, 0.86, 14.571], [7.732, 9.957, 20.438], [2.434, 8.211, 22.399], [5.266, 1.694, 16.757], [3.547, 8.471, 17.758], [2.433, 4.715, 22.4], [1.067, 4.711, 20.924], [2.562, 6.624, 18.374], [4.394, 3.099, 15.618], [-0.376, 4.708, 22.446], [2.433, 1.211, 22.398], [7.683, 4.71, 22.396], [-0.046, 6.46, 20.635], [4.197, 6.173, 15.557], [7.733, 2.958, 20.437], [4.876, 8.207, 22.444], [-0.782, 3.336, 17.87], [5.205, 2.958, 20.635], [9.15, 1.061, 18.661], [3.731, 9.957, 22.025], [-0.195, 1.572, 16.945], [6.341, 9.697, 16.852], [4.875, 1.208, 22.446], [4.53, 3.349, 18.058], [-0.046, 2.958, 20.636], [-0.046, 9.96, 20.636], [6.318, 4.708, 20.92], [6.477, 1.297, 18.623], [1.066, 1.209, 20.924], [5.262, 4.7, 16.679], [6.658, 6.346, 16.646], [6.317, 8.209, 20.921], [5.225, 7.789, 16.874], [1.627, 4.696, 18.656], [4.403, 6.038, 18.0], [2.482, 9.959, 20.44], [3.73, 6.457, 22.024], [5.203, 6.458, 20.633], [2.483, 6.461, 20.44], [0.936, 10.158, 16.741], [9.45, 5.917, 17.305], [-0.375, 8.208, 22.448], [-0.683, 3.114, 15.352], [1.314, 1.253, 18.814], [7.86, 2.888, 18.352], [6.926, 4.698, 18.761], [1.571, 2.89, 16.705], [-0.375, 1.207, 22.448], [6.267, 10.135, 12.083], [4.875, 4.707, 22.446], [6.383, 8.091, 18.752], [8.884, 8.409, 18.064], [2.571, 2.428, 15.138], [-0.22, 4.33, 13.4], [5.734, 8.541, 12.945], [1.14, 5.024, 14.76], [-0.059, 7.71, 17.324], [1.499, 6.483, 16.72], [1.66, 1.45, 12.699], [7.564, 0.965, 12.154], [-0.2, 9.306, 14.56], [8.334, 3.774, 13.295], [6.839, 3.143, 16.55], [4.992, 1.081, 12.849], [8.008, 2.16, 14.639], [8.528, 0.869, 16.311]]}, "run_times": ["melt and quench of 2 cells with the learned potential PET-MAD, 64 runs (158 atoms): 2,094 to 6,253 s each on 4 vCPUs (AMD EPYC, Intel Xeon).", "r²SCAN relaxation, 127 runs (158 atoms): 86 to 1,004 s each on 16 vCPUs (AMD EPYC, Intel Xeon).", "HSE06 single point, 4 runs (158 atoms): 359 to 595 s each on 16 vCPUs (AMD EPYC, Intel Xeon)."]}